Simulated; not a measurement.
{"series": "addition to dangling bonds, as the cover of the other sites changes (reaction: C₂H₄(g) → C₂H₄*; crystal: Si; face: (001)-2×1; at the two atoms of one dimer (bare Ge and bare Ge))", "what_changes": "the cover of the other sites", "about": "These values are gathered from the members' own records, and the series may have further members that aren't given here. A pair of members is compared in the methods that have both. The methods disagree on it if two put it in opposite orders, each by more than any stated margin, and it's otherwise too close to tell if one is within that margin. Signs are counted likewise. A percentage is null where the mean size is within the margin. Agreement between methods doesn't show that they're right.", "quantities": [{"quantity": "the barrier from the lowest earlier minimum on the surface to the saddle, in eV", "methods_and_checks": [{"for": ["Cl", "H"], "about": "Plane-wave PAW DFT on slabs in the DFT code, with no zero-point terms. A learned potential proposed the structures, r²SCAN+rVV10 converged them, and any other method is a single point on those. This sort of step missed our check against measurements. Against the measured activation energy of acetylene's sticking on Si(001), with zero-point terms added and the lowest of our mechanisms, r²SCAN+rVV10 was 0.50 eV too low (311% of its size). On the same structures the error was 0.48 eV (302%) in HSE06-D3(BJ), 0.41 eV (255%) in rev-vdW-DF2, 0.01 eV (6%) in RPBE. An apparent activation energy of sticking is only a rough measure of the saddle's energy from the gas. RPBE has no dispersion term, so can put a state that dispersion binds, as it does a large adsorbed molecule, far too high. The methods' agreement is therefore also counted without it. A value “on a cluster” is a hybrid's on the slab, corrected to the named method on a cluster that is cut from it, and so isn't independent of that hybrid's."}, {"for": ["none"], "about": "Plane-wave PAW DFT on slabs in the DFT code, with no zero-point terms. A learned potential proposed the structures, r²SCAN+rVV10 converged them, and any other method is a single point on those. This sort of step missed our check against measurements. Against the measured activation energy of acetylene's sticking on Si(001), with zero-point terms added and the lowest of our mechanisms, r²SCAN+rVV10 was 0.50 eV too low (311% of its size). On the same structures the error was 0.48 eV (302%) in HSE06-D3(BJ), 0.41 eV (255%) in rev-vdW-DF2, 0.01 eV (6%) in RPBE. An apparent activation energy of sticking is only a rough measure of the saddle's energy from the gas. RPBE has no dispersion term, so can put a state that dispersion binds, as it does a large adsorbed molecule, far too high. The methods' agreement is therefore also counted without it."}], "members": [{"member": "Cl", "r²SCAN+rVV10": 0.27, "CCSD(T) on a cluster": 0.4, "HSE06-D3(BJ)": 0.31, "rev-vdW-DF2": 0.29, "RPBE": 0.2, "ωB97M-V": 0.52}, {"member": "H", "r²SCAN+rVV10": 0.29, "CCSD(T) on a cluster": 0.44, "HSE06-D3(BJ)": 0.34, "rev-vdW-DF2": 0.31, "RPBE": 0.26, "ωB97M-V": 0.53}, {"member": "none", "r²SCAN+rVV10": 0.29, "HSE06-D3(BJ)": 0.36, "rev-vdW-DF2": 0.31, "RPBE": 0.26}], "agreement": {"margin": 0.03, "all methods but CCSD(T) on a cluster and RPBE": {"on_each_member's_sign": {"agree": 3, "disagree": 0}, "on_each_pair's_order": {"agree": 0, "disagree": 0, "too_close_to_tell": 3}}, "all methods": {"on_each_member's_sign": {"agree": 3, "disagree": 0}, "on_each_pair's_order": {"agree": 0, "disagree": 0, "too_close_to_tell": 3}}, "HSE06-D3(BJ) against r²SCAN+rVV10": {"on_each_member's_sign": {"agree": 3, "disagree": 0}, "on_each_pair's_order": {"agree": 0, "disagree": 0, "too_close_to_tell": 3}, "mean_difference": 0.0533, "mean_absolute_difference_as_percent_of_the_mean_size": 18.8, "mean_absolute_difference_in_changes_between_members_as_percent_of_their_mean_size": null}, "rev-vdW-DF2 against r²SCAN+rVV10": {"on_each_member's_sign": {"agree": 3, "disagree": 0}, "on_each_pair's_order": {"agree": 0, "disagree": 0, "too_close_to_tell": 3}, "mean_difference": 0.02, "mean_absolute_difference_as_percent_of_the_mean_size": 7.1, "mean_absolute_difference_in_changes_between_members_as_percent_of_their_mean_size": null}, "ωB97M-V against r²SCAN+rVV10": {"on_each_member's_sign": {"agree": 2, "disagree": 0}, "on_each_pair's_order": {"agree": 0, "disagree": 0, "too_close_to_tell": 1}, "mean_difference": 0.245, "mean_absolute_difference_as_percent_of_the_mean_size": 87.5, "mean_absolute_difference_in_changes_between_members_as_percent_of_their_mean_size": null}, "RPBE against r²SCAN+rVV10": {"on_each_member's_sign": {"agree": 3, "disagree": 0}, "on_each_pair's_order": {"agree": 0, "disagree": 0, "too_close_to_tell": 3}, "mean_difference": -0.0433, "mean_absolute_difference_as_percent_of_the_mean_size": 15.3, "mean_absolute_difference_in_changes_between_members_as_percent_of_their_mean_size": null}, "CCSD(T) on a cluster against r²SCAN+rVV10": {"on_each_member's_sign": {"agree": 2, "disagree": 0}, "on_each_pair's_order": {"agree": 0, "disagree": 0, "too_close_to_tell": 1}, "mean_difference": 0.14, "mean_absolute_difference_as_percent_of_the_mean_size": 50.0, "mean_absolute_difference_in_changes_between_members_as_percent_of_their_mean_size": null}}}, {"quantity": "the largest rise on the whole way from the reactants to the products, any desorption included, in eV", "methods_and_checks": [{"for": ["Cl", "H"], "about": "Plane-wave PAW DFT on slabs in the DFT code, with no zero-point terms. A learned potential proposed the structures, r²SCAN+rVV10 converged them, and any other method is a single point on those. This sort of step missed our check against measurements. Against the measured activation energy of acetylene's sticking on Si(001), with zero-point terms added and the lowest of our mechanisms, r²SCAN+rVV10 was 0.50 eV too low (311% of its size). On the same structures the error was 0.48 eV (302%) in HSE06-D3(BJ), 0.41 eV (255%) in rev-vdW-DF2, 0.01 eV (6%) in RPBE. An apparent activation energy of sticking is only a rough measure of the saddle's energy from the gas. RPBE has no dispersion term, so can put a state that dispersion binds, as it does a large adsorbed molecule, far too high. The methods' agreement is therefore also counted without it. A value “on a cluster” is a hybrid's on the slab, corrected to the named method on a cluster that is cut from it, and so isn't independent of that hybrid's."}, {"for": ["none"], "about": "Plane-wave PAW DFT on slabs in the DFT code, with no zero-point terms. A learned potential proposed the structures, r²SCAN+rVV10 converged them, and any other method is a single point on those. This sort of step missed our check against measurements. Against the measured activation energy of acetylene's sticking on Si(001), with zero-point terms added and the lowest of our mechanisms, r²SCAN+rVV10 was 0.50 eV too low (311% of its size). On the same structures the error was 0.48 eV (302%) in HSE06-D3(BJ), 0.41 eV (255%) in rev-vdW-DF2, 0.01 eV (6%) in RPBE. An apparent activation energy of sticking is only a rough measure of the saddle's energy from the gas. RPBE has no dispersion term, so can put a state that dispersion binds, as it does a large adsorbed molecule, far too high. The methods' agreement is therefore also counted without it."}], "members": [{"member": "Cl", "r²SCAN+rVV10": 0.27, "CCSD(T) on a cluster": 0.4, "HSE06-D3(BJ)": 0.31, "rev-vdW-DF2": 0.29, "RPBE": 0.2, "ωB97M-V": 0.52}, {"member": "H", "r²SCAN+rVV10": 0.29, "CCSD(T) on a cluster": 0.44, "HSE06-D3(BJ)": 0.34, "rev-vdW-DF2": 0.31, "RPBE": 0.26, "ωB97M-V": 0.53}, {"member": "none", "r²SCAN+rVV10": 0.29, "HSE06-D3(BJ)": 0.36, "rev-vdW-DF2": 0.31, "RPBE": 0.26}], "agreement": {"margin": 0.03, "all methods but CCSD(T) on a cluster and RPBE": {"on_each_member's_sign": {"agree": 3, "disagree": 0}, "on_each_pair's_order": {"agree": 0, "disagree": 0, "too_close_to_tell": 3}}, "all methods": {"on_each_member's_sign": {"agree": 3, "disagree": 0}, "on_each_pair's_order": {"agree": 0, "disagree": 0, "too_close_to_tell": 3}}, "HSE06-D3(BJ) against r²SCAN+rVV10": {"on_each_member's_sign": {"agree": 3, "disagree": 0}, "on_each_pair's_order": {"agree": 0, "disagree": 0, "too_close_to_tell": 3}, "mean_difference": 0.0533, "mean_absolute_difference_as_percent_of_the_mean_size": 18.8, "mean_absolute_difference_in_changes_between_members_as_percent_of_their_mean_size": null}, "rev-vdW-DF2 against r²SCAN+rVV10": {"on_each_member's_sign": {"agree": 3, "disagree": 0}, "on_each_pair's_order": {"agree": 0, "disagree": 0, "too_close_to_tell": 3}, "mean_difference": 0.02, "mean_absolute_difference_as_percent_of_the_mean_size": 7.1, "mean_absolute_difference_in_changes_between_members_as_percent_of_their_mean_size": null}, "ωB97M-V against r²SCAN+rVV10": {"on_each_member's_sign": {"agree": 2, "disagree": 0}, "on_each_pair's_order": {"agree": 0, "disagree": 0, "too_close_to_tell": 1}, "mean_difference": 0.245, "mean_absolute_difference_as_percent_of_the_mean_size": 87.5, "mean_absolute_difference_in_changes_between_members_as_percent_of_their_mean_size": null}, "RPBE against r²SCAN+rVV10": {"on_each_member's_sign": {"agree": 3, "disagree": 0}, "on_each_pair's_order": {"agree": 0, "disagree": 0, "too_close_to_tell": 3}, "mean_difference": -0.0433, "mean_absolute_difference_as_percent_of_the_mean_size": 15.3, "mean_absolute_difference_in_changes_between_members_as_percent_of_their_mean_size": null}, "CCSD(T) on a cluster against r²SCAN+rVV10": {"on_each_member's_sign": {"agree": 2, "disagree": 0}, "on_each_pair's_order": {"agree": 0, "disagree": 0, "too_close_to_tell": 1}, "mean_difference": 0.14, "mean_absolute_difference_as_percent_of_the_mean_size": 50.0, "mean_absolute_difference_in_changes_between_members_as_percent_of_their_mean_size": null}}}, {"quantity": "the saddle's energy from the gas, in eV", "methods_and_checks": [{"for": ["Cl", "H"], "about": "Plane-wave PAW DFT on slabs in the DFT code, with no zero-point terms. A learned potential proposed the structures, r²SCAN+rVV10 converged them, and any other method is a single point on those. This sort of step missed our check against measurements. Against the measured activation energy of acetylene's sticking on Si(001), with zero-point terms added and the lowest of our mechanisms, r²SCAN+rVV10 was 0.50 eV too low (311% of its size). On the same structures the error was 0.48 eV (302%) in HSE06-D3(BJ), 0.41 eV (255%) in rev-vdW-DF2, 0.01 eV (6%) in RPBE. An apparent activation energy of sticking is only a rough measure of the saddle's energy from the gas. RPBE has no dispersion term, so can put a state that dispersion binds, as it does a large adsorbed molecule, far too high. The methods' agreement is therefore also counted without it. A value “on a cluster” is a hybrid's on the slab, corrected to the named method on a cluster that is cut from it, and so isn't independent of that hybrid's."}, {"for": ["none"], "about": "Plane-wave PAW DFT on slabs in the DFT code, with no zero-point terms. A learned potential proposed the structures, r²SCAN+rVV10 converged them, and any other method is a single point on those. This sort of step missed our check against measurements. Against the measured activation energy of acetylene's sticking on Si(001), with zero-point terms added and the lowest of our mechanisms, r²SCAN+rVV10 was 0.50 eV too low (311% of its size). On the same structures the error was 0.48 eV (302%) in HSE06-D3(BJ), 0.41 eV (255%) in rev-vdW-DF2, 0.01 eV (6%) in RPBE. An apparent activation energy of sticking is only a rough measure of the saddle's energy from the gas. RPBE has no dispersion term, so can put a state that dispersion binds, as it does a large adsorbed molecule, far too high. The methods' agreement is therefore also counted without it."}], "members": [{"member": "Cl", "r²SCAN+rVV10": -0.73, "CCSD(T) on a cluster": -0.57, "HSE06-D3(BJ)": -0.71, "rev-vdW-DF2": -0.6, "RPBE": 0.0, "ωB97M-V": -0.53}, {"member": "H", "r²SCAN+rVV10": -0.41, "CCSD(T) on a cluster": -0.19, "HSE06-D3(BJ)": -0.39, "rev-vdW-DF2": -0.3, "RPBE": 0.18, "ωB97M-V": -0.19}, {"member": "none", "r²SCAN+rVV10": -0.54, "HSE06-D3(BJ)": -0.49, "rev-vdW-DF2": -0.39, "RPBE": 0.1}], "agreement": {"margin": 0.03, "all methods but CCSD(T) on a cluster and RPBE": {"on_each_member's_sign": {"agree": 3, "disagree": 0}, "on_each_pair's_order": {"agree": 3, "disagree": 0}}, "all methods": {"on_each_member's_sign": {"agree": 0, "disagree": 2, "too_close_to_tell": 1}, "on_each_pair's_order": {"agree": 3, "disagree": 0}}, "HSE06-D3(BJ) against r²SCAN+rVV10": {"on_each_member's_sign": {"agree": 3, "disagree": 0}, "on_each_pair's_order": {"agree": 3, "disagree": 0}, "mean_difference": 0.03, "mean_absolute_difference_as_percent_of_the_mean_size": 5.4, "mean_absolute_difference_in_changes_between_members_as_percent_of_their_mean_size": 9.4}, "rev-vdW-DF2 against r²SCAN+rVV10": {"on_each_member's_sign": {"agree": 3, "disagree": 0}, "on_each_pair's_order": {"agree": 3, "disagree": 0}, "mean_difference": 0.13, "mean_absolute_difference_as_percent_of_the_mean_size": 23.2, "mean_absolute_difference_in_changes_between_members_as_percent_of_their_mean_size": 12.5}, "ωB97M-V against r²SCAN+rVV10": {"on_each_member's_sign": {"agree": 2, "disagree": 0}, "on_each_pair's_order": {"agree": 1, "disagree": 0}, "mean_difference": 0.21, "mean_absolute_difference_as_percent_of_the_mean_size": 36.8, "mean_absolute_difference_in_changes_between_members_as_percent_of_their_mean_size": 6.3}, "RPBE against r²SCAN+rVV10": {"on_each_member's_sign": {"agree": 0, "disagree": 2, "too_close_to_tell": 1}, "on_each_pair's_order": {"agree": 3, "disagree": 0}, "mean_difference": 0.653, "mean_absolute_difference_as_percent_of_the_mean_size": 116.7, "mean_absolute_difference_in_changes_between_members_as_percent_of_their_mean_size": 43.8}, "CCSD(T) on a cluster against r²SCAN+rVV10": {"on_each_member's_sign": {"agree": 2, "disagree": 0}, "on_each_pair's_order": {"agree": 1, "disagree": 0}, "mean_difference": 0.19, "mean_absolute_difference_as_percent_of_the_mean_size": 33.3, "mean_absolute_difference_in_changes_between_members_as_percent_of_their_mean_size": 18.7}}}, {"quantity": "the adsorption energy, in eV", "methods_and_checks": [{"for": ["Cl", "H"], "about": "Plane-wave PAW DFT on slabs in the DFT code, with no zero-point terms. A learned potential proposed the structures, r²SCAN+rVV10 converged them, and any other method is a single point on those. This sort of step missed our check against measurements. Against the measured activation energy of acetylene's sticking on Si(001), with zero-point terms added and the lowest of our mechanisms, r²SCAN+rVV10 was 0.50 eV too low (311% of its size). On the same structures the error was 0.48 eV (302%) in HSE06-D3(BJ), 0.41 eV (255%) in rev-vdW-DF2, 0.01 eV (6%) in RPBE. An apparent activation energy of sticking is only a rough measure of the saddle's energy from the gas. RPBE has no dispersion term, so can put a state that dispersion binds, as it does a large adsorbed molecule, far too high. The methods' agreement is therefore also counted without it. A value “on a cluster” is a hybrid's on the slab, corrected to the named method on a cluster that is cut from it, and so isn't independent of that hybrid's."}, {"for": ["none"], "about": "Plane-wave PAW DFT on slabs in the DFT code, with no zero-point terms. A learned potential proposed the structures, r²SCAN+rVV10 converged them, and any other method is a single point on those. This sort of step missed our check against measurements. Against the measured activation energy of acetylene's sticking on Si(001), with zero-point terms added and the lowest of our mechanisms, r²SCAN+rVV10 was 0.50 eV too low (311% of its size). On the same structures the error was 0.48 eV (302%) in HSE06-D3(BJ), 0.41 eV (255%) in rev-vdW-DF2, 0.01 eV (6%) in RPBE. An apparent activation energy of sticking is only a rough measure of the saddle's energy from the gas. RPBE has no dispersion term, so can put a state that dispersion binds, as it does a large adsorbed molecule, far too high. The methods' agreement is therefore also counted without it."}], "members": [{"member": "Cl", "r²SCAN+rVV10": -1.0, "CCSD(T) on a cluster": -0.97, "HSE06-D3(BJ)": -1.02, "rev-vdW-DF2": -0.89, "RPBE": -0.19, "ωB97M-V": -1.05}, {"member": "H", "r²SCAN+rVV10": -0.7, "CCSD(T) on a cluster": -0.63, "HSE06-D3(BJ)": -0.73, "rev-vdW-DF2": -0.61, "RPBE": -0.08, "ωB97M-V": -0.73}, {"member": "none", "r²SCAN+rVV10": -0.83, "HSE06-D3(BJ)": -0.84, "rev-vdW-DF2": -0.7, "RPBE": -0.16}], "agreement": {"margin": 0.03, "all methods but CCSD(T) on a cluster and RPBE": {"on_each_member's_sign": {"agree": 3, "disagree": 0}, "on_each_pair's_order": {"agree": 3, "disagree": 0}}, "all methods": {"on_each_member's_sign": {"agree": 3, "disagree": 0}, "on_each_pair's_order": {"agree": 2, "disagree": 0, "too_close_to_tell": 1}}, "HSE06-D3(BJ) against r²SCAN+rVV10": {"on_each_member's_sign": {"agree": 3, "disagree": 0}, "on_each_pair's_order": {"agree": 3, "disagree": 0}, "mean_difference": -0.02, "mean_absolute_difference_as_percent_of_the_mean_size": 2.4, "mean_absolute_difference_in_changes_between_members_as_percent_of_their_mean_size": 6.7}, "rev-vdW-DF2 against r²SCAN+rVV10": {"on_each_member's_sign": {"agree": 3, "disagree": 0}, "on_each_pair's_order": {"agree": 3, "disagree": 0}, "mean_difference": 0.11, "mean_absolute_difference_as_percent_of_the_mean_size": 13.0, "mean_absolute_difference_in_changes_between_members_as_percent_of_their_mean_size": 13.3}, "ωB97M-V against r²SCAN+rVV10": {"on_each_member's_sign": {"agree": 2, "disagree": 0}, "on_each_pair's_order": {"agree": 1, "disagree": 0}, "mean_difference": -0.04, "mean_absolute_difference_as_percent_of_the_mean_size": 4.7, "mean_absolute_difference_in_changes_between_members_as_percent_of_their_mean_size": 6.7}, "RPBE against r²SCAN+rVV10": {"on_each_member's_sign": {"agree": 3, "disagree": 0}, "on_each_pair's_order": {"agree": 2, "disagree": 0, "too_close_to_tell": 1}, "mean_difference": 0.7, "mean_absolute_difference_as_percent_of_the_mean_size": 83.0, "mean_absolute_difference_in_changes_between_members_as_percent_of_their_mean_size": 63.3}, "CCSD(T) on a cluster against r²SCAN+rVV10": {"on_each_member's_sign": {"agree": 2, "disagree": 0}, "on_each_pair's_order": {"agree": 1, "disagree": 0}, "mean_difference": 0.05, "mean_absolute_difference_as_percent_of_the_mean_size": 5.9, "mean_absolute_difference_in_changes_between_members_as_percent_of_their_mean_size": 13.3}}}, {"quantity": "the reaction energy, in eV", "methods_and_checks": [{"for": ["Cl", "H"], "about": "Plane-wave PAW DFT on slabs in the DFT code, with no zero-point terms. A learned potential proposed the structures, r²SCAN+rVV10 converged them, and any other method is a single point on those. This sort of step missed our check against measurements. Against the measured activation energy of acetylene's sticking on Si(001), with zero-point terms added and the lowest of our mechanisms, r²SCAN+rVV10 was 0.50 eV too low (311% of its size). On the same structures the error was 0.48 eV (302%) in HSE06-D3(BJ), 0.41 eV (255%) in rev-vdW-DF2, 0.01 eV (6%) in RPBE. An apparent activation energy of sticking is only a rough measure of the saddle's energy from the gas. RPBE has no dispersion term, so can put a state that dispersion binds, as it does a large adsorbed molecule, far too high. The methods' agreement is therefore also counted without it. A value “on a cluster” is a hybrid's on the slab, corrected to the named method on a cluster that is cut from it, and so isn't independent of that hybrid's."}, {"for": ["none"], "about": "Plane-wave PAW DFT on slabs in the DFT code, with no zero-point terms. A learned potential proposed the structures, r²SCAN+rVV10 converged them, and any other method is a single point on those. This sort of step missed our check against measurements. Against the measured activation energy of acetylene's sticking on Si(001), with zero-point terms added and the lowest of our mechanisms, r²SCAN+rVV10 was 0.50 eV too low (311% of its size). On the same structures the error was 0.48 eV (302%) in HSE06-D3(BJ), 0.41 eV (255%) in rev-vdW-DF2, 0.01 eV (6%) in RPBE. An apparent activation energy of sticking is only a rough measure of the saddle's energy from the gas. RPBE has no dispersion term, so can put a state that dispersion binds, as it does a large adsorbed molecule, far too high. The methods' agreement is therefore also counted without it."}], "members": [{"member": "Cl", "r²SCAN+rVV10": -1.77, "CCSD(T) on a cluster": -1.75, "HSE06-D3(BJ)": -1.81, "rev-vdW-DF2": -1.43, "RPBE": -0.86, "ωB97M-V": -1.76}, {"member": "H", "r²SCAN+rVV10": -1.6, "CCSD(T) on a cluster": -1.58, "HSE06-D3(BJ)": -1.65, "rev-vdW-DF2": -1.27, "RPBE": -0.79, "ωB97M-V": -1.61}, {"member": "none", "r²SCAN+rVV10": -1.46, "HSE06-D3(BJ)": -1.47, "rev-vdW-DF2": -1.12, "RPBE": -0.62}], "agreement": {"margin": 0.03, "all methods but CCSD(T) on a cluster and RPBE": {"on_each_member's_sign": {"agree": 3, "disagree": 0}, "on_each_pair's_order": {"agree": 3, "disagree": 0}}, "all methods": {"on_each_member's_sign": {"agree": 3, "disagree": 0}, "on_each_pair's_order": {"agree": 3, "disagree": 0}}, "HSE06-D3(BJ) against r²SCAN+rVV10": {"on_each_member's_sign": {"agree": 3, "disagree": 0}, "on_each_pair's_order": {"agree": 3, "disagree": 0}, "mean_difference": -0.0333, "mean_absolute_difference_as_percent_of_the_mean_size": 2.1, "mean_absolute_difference_in_changes_between_members_as_percent_of_their_mean_size": 12.9}, "rev-vdW-DF2 against r²SCAN+rVV10": {"on_each_member's_sign": {"agree": 3, "disagree": 0}, "on_each_pair's_order": {"agree": 3, "disagree": 0}, "mean_difference": 0.337, "mean_absolute_difference_as_percent_of_the_mean_size": 20.9, "mean_absolute_difference_in_changes_between_members_as_percent_of_their_mean_size": 3.2}, "ωB97M-V against r²SCAN+rVV10": {"on_each_member's_sign": {"agree": 2, "disagree": 0}, "on_each_pair's_order": {"agree": 1, "disagree": 0}, "mean_difference": 0.0, "mean_absolute_difference_as_percent_of_the_mean_size": 0.6, "mean_absolute_difference_in_changes_between_members_as_percent_of_their_mean_size": 11.8}, "RPBE against r²SCAN+rVV10": {"on_each_member's_sign": {"agree": 3, "disagree": 0}, "on_each_pair's_order": {"agree": 3, "disagree": 0}, "mean_difference": 0.853, "mean_absolute_difference_as_percent_of_the_mean_size": 53.0, "mean_absolute_difference_in_changes_between_members_as_percent_of_their_mean_size": 32.3}, "CCSD(T) on a cluster against r²SCAN+rVV10": {"on_each_member's_sign": {"agree": 2, "disagree": 0}, "on_each_pair's_order": {"agree": 1, "disagree": 0}, "mean_difference": 0.02, "mean_absolute_difference_as_percent_of_the_mean_size": 1.2, "mean_absolute_difference_in_changes_between_members_as_percent_of_their_mean_size": 0.0}}}]}